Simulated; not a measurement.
{"formula": "Rb4CaBr6", "space_group": "R-3c", "property": "Seebeck coefficient against doping and temperature", "of": {"carriers": "electrons"}, "method": {"name": "Boltzmann equation at a constant relaxation time, on HSE06's bands with spin–orbit coupling, as our own script fitted them to its levels and r²SCAN's", "program": "The DFT code and BoltzTraP2 26.3.1", "known_error": "In our only tests with gaps over 1 eV in r²SCAN, on three oxides and TiCoSb, whose gaps reach 2.2 eV, it fell short of all 14 measured coefficients, typically by a third. Our checks add no k-points between the lines that a note describes, so a value can occasionally be off by several times what they show, above all where many bands cross near an edge, as in a supercell."}, "notes": ["Each mass is that of one parabolic band with as many electrons and the same conductivity or Seebeck coefficient.", "The values without an axis are for grains of all orientations side by side.", "While one sign of carrier conducts, the coefficient depends on how the relaxation time changes with energy, and not on its length. The second set of values has scattering in proportion to the density of states, which in doped crystals missed measurements by more, nearly always falling short, and sometimes had the wrong sign.", "The highest power factor is sought among the dopings of 10¹⁷ to 10²¹ per cm³ that give the coefficient the carriers' own sign, and leave the Fermi level within 0.5 eV of the gap.", "Doping only moves the Fermi level in the static crystal's bands, which is crude at 10²¹ per cm³. Phonon drag and polarons are left out, and whether the crystal can be so doped or so heated isn't calculated.", "The remaining notes are on the crystal's structure and ground state.", "The gap of a halide in r²SCAN+rVV10 is typically 25 to 35% too narrow, by our tests."], "caution": "Some of these results are doubtful; see the notes after them.", "values": {"net_doping_per_cm3": [1e+18, 1e+19, 1e+20, 1e+21], "seebeck_coefficient_microvolt_per_K": {"300 K": [-363, -177, -51, null], "600 K": [-453, -259, -97, null], "900 K": [-507, -311, -135, null]}, "seebeck_coefficient_with_scattering_by_density_of_states_microvolt_per_K": {"300 K": [-319, -138, -29, null], "600 K": [-405, -213, -62, null], "900 K": [-456, -261, -92, null]}, "seebeck_coefficient_by_axis_microvolt_per_K": {"a": {"300 K": [-363, -176, -51, null], "600 K": [-453, -259, -97, null], "900 K": [-506, -310, -134, null]}, "c": {"300 K": [-363, -177, -51, null], "600 K": [-454, -260, -98, null], "900 K": [-508, -312, -137, null]}}, "conductivity_over_relaxation_time_1e18_per_ohm_m_s": {"300 K": [0.076, 0.76, 7.0, null], "600 K": [0.074, 0.73, 6.9, null], "900 K": [0.071, 0.7, 6.7, null]}, "conductivity_over_relaxation_time_by_axis_1e18_per_ohm_m_s": {"a": {"300 K": [0.074, 0.74, 6.8, null], "600 K": [0.072, 0.71, 6.7, null], "900 K": [0.069, 0.69, 6.5, null]}, "c": {"300 K": [0.08, 0.79, 7.4, null], "600 K": [0.077, 0.77, 7.3, null], "900 K": [0.075, 0.74, 7.1, null]}}, "fermi_level_above_the_conduction_band_bottom_eV": {"300 K": [-0.04, 0.03, 0.2, null], "600 K": [-0.14, -0.01, 0.19, null], "900 K": [-0.26, -0.08, 0.17, null]}, "conductivity_mass_in_electron_masses": {"300 K": [0.37, 0.37, 0.4, null], "600 K": [0.38, 0.39, 0.41, null], "900 K": [0.4, 0.4, 0.42, null]}, "seebeck_mass_in_electron_masses": {"300 K": [0.36, 0.36, 0.37, null], "600 K": [0.37, 0.37, 0.37, null], "900 K": [0.37, 0.37, 0.38, null]}, "highest_power_factor_over_relaxation_time_1e10_W_per_m_K2_s": {"300 K": 2.5, "600 K": 6.8, "900 K": 12}, "doping_at_that_power_factor_per_cm3": {"300 K": 2e+19, "600 K": 5e+19, "900 K": 1e+20}, "seebeck_coefficient_at_that_power_factor_microvolt_per_K": {"300 K": -131, "600 K": -136, "900 K": -135}, "gap_of_these_bands_eV": 5.37}, "structure": {"cell": {"a": 13.056, "c": 16.322}, "sites": [["Rb", "6a", 0, 0, 0.25], ["Rb", "18e", 0.3762, 0, 0.25], ["Ca", "6b", 0, 0, 0], ["Br", "36f", 0.0306, 0.1936, 0.3975]], "relaxed_in": "r²SCAN+rVV10", "starting_structure": "a calculated one from the Materials Cloud three-dimensional crystals database, as copied in the data set Massive Atomic Diversity"}, "ground_state": {"method": "r²SCAN+rVV10", "program": "dft", "energy_above_hull_meV_per_atom": 0, "magnetic_order": "none"}, "notes_on_the_results": {"notes": ["The bands are r²SCAN's, corrected by a fit to HSE06's own levels at 32 k-points. Near the edges the fit misses a point that is left out of it by about 1 meV, on average.", "The bands have a gap of 5.37 eV, against a gap of 4.88 eV in r²SCAN with spin–orbit coupling.", "Within 0.3 eV of their bottom, the conduction bands have minima at Γ (one valley).", "The sums count the calculated bands' states within 1.2 eV of the band edges, with BoltzTraP2's limit on the Fermi function's argument (fd._FD_XMAX) set to 60. For the second set, our script finds the mean squared velocity at each energy in bins of 0.005 meV, on up to eight randomly shifted k-meshes.", "BoltzTraP2 interpolated the bands from 213 k-points that symmetry leaves distinct, and misses further points near the edges by about 1 meV. The crystal's lattice planes lie up to 9.3 Å apart, so each k-point near a band edge was put on a line of 12 across the zone, at right angles to those planes. As a check, the sums were repeated with lines of half as many, with other random shifts. That changes the given tables of Seebeck coefficients and conductivities by 1% or less, with a coefficient's size taken as at least 86 μV/K and at most 500.", "A null Seebeck coefficient at one doping is where the Fermi level would lie over 0.5 eV beyond the gap, which wasn't calculated."]}, "run_times": {"this_property": ["r²SCAN single point, 2 runs (22 atoms): 14 s (3×3×3 k-mesh) and 28 s (54 k-points) on 4 vCPUs (AMD EPYC).", "r²SCAN single point with band energies, 2 runs (22 atoms, 3×3×3 k-mesh): 11 s (bands at 12 k-points) and 18 s (bands at 24 k-points) on 16 vCPUs (AMD EPYC).", "r²SCAN+SOC single point with band energies, 4 runs (22 atoms, 3×3×3 k-mesh): from 21 s (bands at 2 k-points) to 2.3 min (bands at 40 k-points) on 16 vCPUs (Intel Xeon), summing to 4.5 min.", "Gaussian-process model of a hybrid's correction to the bands, 3 runs: 1 to 2 s each on 4 vCPUs (AMD EPYC), summing to 4 s.", "HSE06+SOC single point with band energies, 2 runs (22 atoms, 4 k-points, light settings): 6.7 min (bands at 12 k-points) and 9.4 min (bands at 18 k-points) on 32 vCPUs (Intel Xeon).", "r²SCAN+SOC single point with band energies, 3 runs (22 atoms, 3×3×3 k-mesh): from 3.0 min to 5.6 min (both of those: bands at 56 k-points) on 16 vCPUs (Intel Xeon), summing to 14 min.", "BoltzTraP2, band interpolation and Boltzmann transport, 2 runs (22 atoms, 27 bands): 12 s (147 irreducible k-points) and 13 s (213 irreducible k-points) on 4 vCPUs (AMD EPYC).", "BoltzTraP2, band interpolation and search for valleys (22 atoms, 27 bands, 50 irreducible k-points): 1 s on 4 vCPUs (AMD EPYC).", "Together these used 14 vCPU-hours."]}}